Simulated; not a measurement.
{"formula": "Sr2GdTaO6", "space_group": "C2/m", "property": "orbital make-up of the electronic states", "method": {"name": "r²SCAN, with Löwdin's projections of the states", "program": "our DFT code", "known_error": "In our tests on 61 crystals, our DFT code and VASP agreed within 0.05 eV on a centre and 1 point on a share nine times in ten, but another choice of orbitals often changes a share by 10 to 60% of itself, and typically moves a centre by 0.1 eV, or by 0.3 for an early metal's d and 0.7 for a metal's p."}, "notes": ["Our DFT code projects the states on free atoms' orbitals, made orthogonal by Löwdin's method, and our own script averages over energy, so counts and shares are approximate.", "A shell's centre is the mean energy of the middle 80% of its filled states, over all its element's atoms, and its marks are the means around their 10% and 90% points. Its count includes its share of the bonds, so a formally empty shell has one too.", "What a shell has below the lowest energy that is counted, as in the 2s bands of N, O and F, is left out, so its count can be short.", "r²SCAN puts Gd's filled 4f states about 3 eV too high, and its empty ones too low.", "Energies are from the valence-band top, and states are counted down to −12 eV. A shell may have gaps between its marks, so its centre is a mean and needn't be a level. Weight in a distant band can pull a mark far out, and the centre too.", "The shares of the highest filled and the lowest empty state are means over any states that are degenerate with them. Those within 0.3 eV can differ, since a flatter band nearby can outweigh that state.", "The rest of the states lies in shells that aren't named, such as most elements' outer s, or in no orbital, as between the atoms. Most metals' empty p shells aren't projected on, so their neighbours' counts and shares take in part of that weight.", "The empty d shell of Sr is projected on for the shares, and not for the counts.", "The d shells of Sr and Gd are wide enough to take in part of the neighbours' states, so their weight in the filled states can be too high.", "These states are calculated without spin–orbit coupling, which would split Gd 4f and Ta 5d.", "The remaining notes are on the crystal's structure and ground state.", "In a wide-gap oxide of Ti, V, Nb, Ta, Mo or W, the gap in r²SCAN is typically 0 to 15% below the measured edge of absorption, by our tests.", "r²SCAN can choose the wrong magnetic order, or give one to a crystal that really has none."], "caution": "The crystal's structure or ground state is in some doubt; see the notes after the results.", "values": {"filled_shells": {"Gd 5d": {"electrons_per_atom": 1.3, "centre_eV": -2.46, "lower_mark_eV": -3.9, "upper_mark_eV": -1.0}, "Gd 4f": {"electrons_per_atom": 7.1, "centre_eV": -1.73, "lower_mark_eV": -2.3, "upper_mark_eV": -0.9}, "Ta 5d": {"electrons_per_atom": 2.3, "centre_eV": -3.37, "lower_mark_eV": -3.9, "upper_mark_eV": -2.5}, "O 2p": {"electrons_per_atom": 5.0, "centre_eV": -1.82, "lower_mark_eV": -3.6, "upper_mark_eV": -0.5}}, "shares_within_0.3_eV_of_the_valence_band_top_percent": {"O 2p": 82, "Gd 4f": 13, "Sr 4d": 1, "Gd 5d": 1, "the rest": 2}, "shares_within_0.3_eV_of_the_conduction_band_bottom_percent": {"Ta 5d": 52, "Gd 5d": 31, "Sr 4d": 8, "O 2p": 6, "the rest": 3}, "shares_of_the_highest_filled_state_percent": {"O 2p": 81, "Gd 4f": 16, "Sr 4d": 1, "the rest": 2}, "shares_of_the_lowest_empty_state_percent": {"Ta 5d": 47, "Gd 5d": 35, "Sr 4d": 10, "O 2p": 5, "the rest": 4}, "other_spins_edge_below_the_valence_band_top_eV": 0.26, "other_spins_edge_above_the_conduction_band_bottom_eV": 0.22, "top_and_bottom_have_opposite_spins": false}, "structure": {"cell": {"a": 10.093, "b": 5.884, "c": 5.915, "beta": 124.88}, "sites": [["Sr", "4i", 0.2475, 0, 0.7325], ["Gd", "2a", 0, 0, 0], ["Ta", "2d", 0, 0.5, 0.5], ["O", "4i", 0.2693, 0, 0.1754], ["O", "8j", 0.0529, 0.2631, 0.3221]], "relaxed_in": "r²SCAN", "starting_structure": "a calculated one from the Open Quantum Materials Database"}, "ground_state": {"method": "r²SCAN", "program": "our DFT code", "energy_above_hull_meV_per_atom": 10, "magnetic_order": "ferromagnetic", "kind_of_order_is_decided_in_this_method": false}, "notes_on_the_results": {"notes": ["The remaining notes are on the crystal's structure and ground state.", "The crystal lies 10 meV per atom above another structure of this formula, one from the Materials Project in space group P2_1/c.", "The magnetic order is undecided, since the lowest states are too close to rank with confidence.", "The gap depends on the order: in r²SCAN and on the same k-points, another state, with opposed spins and no net moment, has a gap that is 0.18 eV wider."]}, "run_times": {"this_property": ["Our DFT code, r²SCAN single point with density of states, 2 runs (10 atoms, 6×6×6 k-mesh, 13×13×13 k-mesh for the density of states, spin-polarised): 68 to 77 s each on 16 vCPUs (Intel Xeon).", "Of these, the runs added for the analysis of the shells (methods run: r²SCAN) used 21 vCPU-minutes.", "Of these, the runs added for the analysis of the band edges (methods run: r²SCAN) used 18 vCPU-minutes.", "A calculation may also rest on runs that weren't added for it."]}}